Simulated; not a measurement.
{"formula": "Na2LiAg3Cl6", "space_group": "C2/m", "property": "orbital make-up of the electronic states", "method": {"name": "r²SCAN, with Löwdin's projections of the states", "program": "our DFT code", "known_error": "In our tests on 61 crystals, our DFT code and VASP agreed within 0.05 eV on a centre and 1 point on a share nine times in ten, but another choice of orbitals often changes a share by 10 to 60% of itself, and typically moves a centre by 0.1 eV, or by 0.3 for an early metal's d and 0.7 for a metal's p."}, "notes": ["Our DFT code projects the states on free atoms' orbitals, made orthogonal by Löwdin's method, and our own script averages over energy, so counts and shares are approximate.", "A shell's centre is the mean energy of the middle 80% of its filled states, over all its element's atoms, and its marks are the means around their 10% and 90% points. Its count includes its share of the bonds, so a formally empty shell has one too.", "Energies are from the valence-band top, and states are counted down to −12 eV, or −17 for Cl 3p. A shell may have gaps between its marks, so its centre is a mean and needn't be a level. Weight in a distant band can pull a mark far out, and the centre too.", "The shares of the highest filled and the lowest empty state are means over any states that are degenerate with them. Those within 0.3 eV can differ, since a flatter band nearby can outweigh that state.", "The remaining notes are on the crystal's structure and ground state.", "r²SCAN puts Cu's and Ag's filled d levels too high, so such a compound's gap is typically 1 to 2 eV too narrow, and can close."], "caution": "Some of these results are doubtful; see the notes after them.", "structure": {"cell": {"a": 6.771, "b": 11.741, "c": 6.709, "beta": 109.63}, "sites": [["Na", "4g", 0, 0.3335, 0], ["Li", "2a", 0, 0, 0], ["Ag", "2d", 0, 0.5, 0.5], ["Ag", "4h", 0, 0.1686, 0.5], ["Cl", "4i", 0.237, 0, 0.7627], ["Cl", "8j", 0.2426, 0.1603, 0.2465]], "relaxed_in": "r²SCAN", "starting_structure": "a calculated one from the Alexandria database"}, "values": {"filled_shells": {"Ag 4d": {"electrons_per_atom": 9.9, "centre_eV": -1.56, "lower_mark_eV": -3.2, "upper_mark_eV": -0.3}, "Cl 3p": {"electrons_per_atom": 5.7, "centre_eV": -2.6, "lower_mark_eV": -3.8, "upper_mark_eV": -0.5}}, "shares_within_0.3_eV_of_the_valence_band_top_percent": {"Ag 4d": 54, "Cl 3p": 45, "the rest": 1}, "shares_within_0.3_eV_of_the_conduction_band_bottom_percent": {"Cl 3p": 7, "the rest": 93}, "shares_of_the_highest_filled_state_percent": {"Ag 4d": 53, "Cl 3p": 46, "the rest": 1}, "shares_of_the_lowest_empty_state_percent": {"Cl 3p": 4, "the rest": 96}}, "ground_state": {"method": "r²SCAN", "program": "our DFT code", "energy_above_hull_meV_per_atom": 17, "magnetic_order": "none"}, "notes_on_the_results": {"notes": ["The rest of the states lies in shells that aren't named, such as most elements' outer s, or in no orbital, as between the atoms. At the conduction-band bottom it is so large that the named shells are a poor description. Most metals' empty p shells aren't projected on, so their neighbours' counts and shares take in part of that weight."]}, "run_times": {"this_property": ["Our DFT code, r²SCAN single point with density of states (12 atoms, 100 k-points, 900-point k-mesh for the density of states): 44 s on 16 vCPUs (Intel Xeon)."]}}